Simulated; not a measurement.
{"material": "Cmce CoGe₂(110) on P6₃/mmc AuSn(10-10)", "family": "joints between two conductors", "design": {"substrate": "AuSn", "film": "CoGe2", "fit": 1}, "method": "One abrupt interface between two stoichiometric slabs in vacuum, at 0 K, with the film strained to the substrate. Each crystal was relaxed beforehand in r²SCAN+rVV10 in VASP. The learned potential PET-MAD ranked its faces and endings, and with D3 chose the arrangement, and but for a ferromagnet set the film's thinning and inner displacements and each slab's far face, which DFT holds as they are. r²SCAN+rVV10 in our DFT code (PAW, 480 eV, dipole correction) relaxed up to 6 Å on each side of the interface, and the same atoms of each slab alone, for up to three pairs of endings. The values are those of the pair with the highest work of separation less what its two cuts cost in the potential.", "check_against_measurements": {"summary": "The works were compared with published values for 30 pairs. The 6 pairs of solid elements, whose values rest on estimated surface energies, were 0.27 J/m² off (root mean square), but the 24 of a metal on a carbide, nitride or boride, mostly measured as liquid drops and then raised by 28% (the median by which the solid metals' calculated surface energies exceed their liquids' measured surface tensions), were 1.3 J/m² too high on average, and their differences hardly beat predicting none (1.15 against 1.26 J/m²). The work functions of 41 faces, nearly all of elements, were 0.31 eV off, and 0.11 eV too low on average. Works between other compounds, and the distance, are unchecked. About a fifth of the library was added after this comparison: most of its magnets, ordered alloys and semimetals, every crystal of over 24 atoms, and those with Pr, Nd or a noble gas.", "properties": {"work of separation": {"bar": "missed, with an error in a change of 1.18 J/m², against a bar of 0.45 and 1.44 for predicting no change", "least_change_taken_as_resolved": "1.45 J/m²"}, "contact potential": {"bar": "missed, with an error in a change of 0.41 eV, against a bar of 0.30 and 0.82 for predicting no change", "least_change_taken_as_resolved": "0.45 eV"}}}, "known_limit": "Where a line on other endings gives only their values, their warnings weren't printed. Such an ending may have a field, charge in its bands, next to no gap or rearranged atoms, as about half of those in a test of junctions did.", "warnings": ["Nothing tests whether the two crystals would react, or whether this interface could be grown. Other faces, endings or oxygen contents can give very different values."], "caution": "Some of these results are doubtful; see the notes after them.", "substrate": {"formula": "AuSn", "space_group": "P6_3/mmc", "lattice_lengths_A": [4.334, 4.334, 5.586], "face": "(10-10)", "cells_in_the_ending": 1, "outer_planes_before_relaxing": "Sn, Au₂ at 1.3 Å, Sn at 2.5 Å", "bare_work_function_eV": 4.37}, "film": {"formula": "CoGe2", "space_group": "Cmce", "lattice_lengths_A": [10.748, 5.582, 5.584], "face": "(110)", "cells_in_the_ending": 1, "outer_planes_before_relaxing": "Co, Ge₂ at 0.6 Å, CoGe at 1.3 Å, CoGe at 2.4 Å", "bare_work_function_eV": 4.48}, "fit": "3 cells of CoGe₂(110) on 4 of AuSn(10-10), with [001] along [0001], in 96.8 Å² and 154 atoms; the film is strained by +0.0% and −4.6% in the plane and +2.2% along its normal", "values": {"work_of_separation_J_per_m2": 1.78, "shortest_distance_across_A": 2.52, "contact_potential_eV": 0.12}, "standard_errors": {"work_of_separation_J_per_m2": 0.1, "contact_potential_eV": 0.11, "shortest_distance_across_A": 0.02}, "definitions": {"work_of_separation_J_per_m2": "The energy to part the interface into two relaxed slabs, with the film still strained.", "shortest_distance_across_A": "The shortest distance between an atom of the substrate and one of the film.", "contact_potential_eV": "The film's work function less the substrate's, on the bare faces that join.", "standard_errors": "Rough allowances for tied endings, a field in a slab or charge in r²SCAN's bands. They aren't statistical, and leave out the method's own error."}, "search": ["the learned potential PET-MAD, with D3's dispersion, relaxed 30 placings of 3 pairs of endings, and has a work of separation of 1.83 J/m² for this one", "AuSn ends, before relaxing and in one cell of its face, in Sn, Au₂ at 1.3 Å, Sn at 2.5 Å", "CoGe₂ ends, before relaxing and in one cell of its face, in Co, Ge₂ at 0.6 Å, CoGe at 1.3 Å, CoGe at 2.4 Å"], "other_endings": ["in the same DFT with CoGe₂ ending in CoGe, Ge₂ at 0.8 Å, CoGe at 1.5 Å, CoGe at 2.6 Å, which ranks 0.06 J/m² behind: contact potential +0.33 eV and work of separation 1.58 J/m²", "in the same DFT with CoGe₂ ending in Ge, CoGe at 1.0 Å, Ge₂ at 1.7 Å, CoGe at 2.4 Å, which ranks 0.54 J/m² behind: contact potential +0.22 eV and work of separation 1.24 J/m²", "another pair of endings ties with the first, in this ranking or in the potential's alone, so its values could have come first"], "bonding": "shortest distance across 2.52 Å (Co–Sn, the film's atom first); contacts within 1.17 times their covalent radii and 0.7 Å of both atoms' shortest: Co–Sn 5.2 per nm² at 2.52–2.77 Å, Ge–Au 5.2 per nm² at 2.59–2.92 Å, Co–Au 6.2 per nm² at 2.63–2.90 Å, Ge–Sn 6.2 per nm² at 2.69–3.01 Å", "structure": {"cell_A": [[0.0, 5.586, 0.0], [-17.337, 0.0, 0.0], [0.0, 0.0, 40.32]], "symbols": "Sn Au Au Sn Sn Au Au Sn Sn Au Au Sn Sn Au Au Sn Sn Au Au Sn Sn Au Au Sn Sn Au Au Sn Sn Au Au Sn Sn Au Au Sn Sn Au Au Sn Sn Au Au Sn Sn Au Au Sn Sn Au Au Sn Sn Au Au Sn Sn Au Au Sn Sn Au Au Sn Ge Ge Co Ge Ge Co Ge Ge Co Ge Ge Co Ge Ge Co Ge Ge Co Ge Ge Co Ge Ge Co Ge Ge Co Ge Ge Co Ge Ge Co Ge Ge Co Ge Ge Co Ge Ge Co Ge Ge Co Ge Ge Co Ge Ge Co Ge Ge Co Ge Ge Co Ge Ge Co Ge Ge Co Ge Ge Co Ge Ge Co Ge Ge Co Ge Ge Co Ge Ge Co Ge Ge Co Ge Ge Co Ge Ge Co Ge Ge Co", "substrate_atoms": 64, "positions_from_the_learned_potential_A": [[-12.98, 1.4, 6.82], [-10.82, 5.58, 7.97], [-10.82, 2.8, 7.96], [-8.65, 4.19, 9.08], [-10.84, 1.4, 10.46], [-13.0, 0.0, 11.62], [-13.0, 2.79, 11.62], [-10.84, 4.19, 12.87], [-13.0, 1.4, 14.12], [-10.82, 5.58, 15.38], [-10.92, 2.78, 15.46], [-8.7, 4.12, 16.62], [-10.77, 1.34, 17.96], [-12.93, 0.35, 19.38], [-12.99, 3.15, 19.19], [-10.59, 3.94, 20.63], [-8.65, 1.4, 6.82], [-6.48, 5.58, 7.97], [-6.48, 2.8, 7.96], [-4.32, 4.19, 9.08], [-6.5, 1.4, 10.46], [-8.67, 0.0, 11.62], [-8.67, 2.79, 11.62], [-6.5, 4.19, 12.87], [-8.67, 1.4, 14.12], [-6.54, 5.52, 15.34], [-6.55, 2.72, 15.32], [-4.35, 4.11, 16.38], [-6.41, 1.0, 17.9], [-8.69, 5.38, 19.22], [-8.41, 2.57, 18.97], [-6.13, 4.15, 19.91], [-4.31, 1.4, 6.82], [-2.15, 5.58, 7.97], [-2.15, 2.8, 7.96], [-17.32, 4.19, 9.08], [-2.17, 1.4, 10.46], [-4.33, 0.0, 11.62], [-4.33, 2.79, 11.62], [-2.17, 4.19, 12.87], [-4.33, 1.4, 14.12], [-2.18, 5.54, 15.33], [-2.12, 2.75, 15.26], [-17.29, 4.26, 16.48], [-2.15, 1.25, 17.76], [-4.4, 0.6, 20.48], [-4.33, 2.6, 18.6], [-2.45, 4.34, 19.57], [-17.32, 1.4, 6.82], [-15.15, 5.58, 7.97], [-15.15, 2.8, 7.96], [-12.98, 4.19, 9.08], [-15.17, 1.4, 10.46], [-17.34, 0.0, 11.62], [-17.34, 2.79, 11.62], [-15.17, 4.19, 12.87], [-17.34, 1.4, 14.12], [-15.13, 0.07, 15.43], [-15.11, 2.85, 15.34], [-13.0, 4.35, 16.76], [-15.07, 1.55, 17.94], [-17.25, 0.2, 19.21], [-0.17, 2.89, 18.77], [-16.12, 3.94, 20.86], [-16.39, 3.57, 33.5], [-16.1, 0.46, 32.91], [-14.67, 2.19, 32.48], [-12.87, 3.59, 32.12], [-12.87, 0.72, 32.08], [-11.09, 2.16, 31.34], [-15.4, 4.09, 31.19], [-14.91, 1.28, 30.3], [-13.47, 4.95, 30.08], [-11.7, 3.5, 29.49], [-11.67, 0.77, 29.5], [-15.64, 4.92, 28.89], [-14.18, 3.02, 28.68], [-13.69, 0.22, 27.77], [-12.24, 2.1, 27.56], [-16.24, 3.58, 26.98], [-16.2, 0.72, 26.96], [-14.41, 2.16, 26.39], [-12.95, 4.05, 26.17], [-12.47, 1.25, 25.24], [-11.01, 4.95, 25.02], [-14.98, 3.5, 24.47], [-14.95, 0.76, 24.48], [-13.15, 4.9, 23.83], [-11.73, 2.99, 23.64], [-11.23, 0.17, 22.6], [-15.54, 2.1, 22.63], [-13.72, 3.47, 21.99], [-13.89, 0.61, 21.88], [-12.05, 2.01, 21.4], [-10.61, 3.57, 33.5], [-10.33, 0.46, 32.91], [-8.89, 2.19, 32.48], [-7.09, 3.59, 32.12], [-7.1, 0.72, 32.08], [-5.31, 2.16, 31.34], [-9.62, 4.09, 31.19], [-9.13, 1.28, 30.3], [-7.69, 4.95, 30.08], [-5.92, 3.5, 29.49], [-5.89, 0.77, 29.5], [-9.86, 4.92, 28.89], [-8.4, 3.02, 28.68], [-7.91, 0.22, 27.77], [-6.46, 2.1, 27.56], [-10.46, 3.58, 26.98], [-10.42, 0.72, 26.96], [-8.64, 2.17, 26.39], [-7.17, 4.07, 26.18], [-6.71, 1.31, 25.25], [-5.23, 4.97, 25.01], [-9.25, 3.49, 24.5], [-9.21, 0.78, 24.45], [-7.43, 4.92, 23.91], [-5.95, 3.07, 23.6], [-5.63, 0.34, 22.78], [-9.84, 2.11, 22.59], [-8.09, 3.55, 22.11], [-8.18, 0.67, 21.79], [-6.36, 2.17, 21.42], [-4.84, 3.57, 33.5], [-4.55, 0.46, 32.91], [-3.11, 2.19, 32.48], [-1.31, 3.59, 32.12], [-1.32, 0.72, 32.08], [-16.87, 2.16, 31.34], [-3.84, 4.09, 31.19], [-3.35, 1.28, 30.3], [-1.92, 4.95, 30.08], [-0.14, 3.5, 29.49], [-0.11, 0.77, 29.5], [-4.08, 4.92, 28.89], [-2.62, 3.02, 28.68], [-2.14, 0.22, 27.77], [-0.68, 2.1, 27.56], [-4.68, 3.58, 26.98], [-4.64, 0.72, 26.96], [-2.86, 2.17, 26.37], [-1.39, 4.05, 26.18], [-0.91, 1.27, 25.24], [-16.78, 4.94, 25.03], [-3.46, 3.52, 24.47], [-3.4, 0.78, 24.47], [-1.61, 4.91, 23.87], [-0.15, 3.0, 23.62], [-16.98, 0.2, 22.66], [-4.05, 2.1, 22.63], [-2.23, 3.43, 22.09], [-2.23, 0.69, 21.99], [-0.42, 2.01, 21.38]], "relaxed_positions_A": [[-12.98, 1.4, 6.82], [-10.82, 5.58, 7.97], [-10.82, 2.8, 7.96], [-8.65, 4.19, 9.08], [-10.84, 1.4, 10.46], [-13.0, 0.0, 11.62], [-13.0, 2.79, 11.62], [-10.84, 4.19, 12.87], [-13.0, 1.4, 14.12], [-10.81, 5.59, 15.41], [-10.92, 2.8, 15.45], [-8.72, 4.13, 16.6], [-10.83, 1.37, 17.96], [-12.97, 0.28, 19.42], [-12.96, 3.09, 19.18], [-10.57, 3.93, 20.62], [-8.65, 1.4, 6.82], [-6.48, 5.58, 7.97], [-6.48, 2.8, 7.96], [-4.32, 4.19, 9.08], [-6.5, 1.4, 10.46], [-8.67, 0.0, 11.62], [-8.67, 2.79, 11.62], [-6.5, 4.19, 12.87], [-8.67, 1.4, 14.12], [-6.53, 5.52, 15.3], [-6.55, 2.73, 15.34], [-4.36, 4.13, 16.42], [-6.43, 1.02, 17.85], [-8.71, 5.41, 19.19], [-8.44, 2.59, 18.91], [-6.19, 4.16, 19.85], [-4.31, 1.4, 6.82], [-2.15, 5.58, 7.97], [-2.15, 2.8, 7.96], [-17.32, 4.19, 9.08], [-2.17, 1.4, 10.46], [-4.33, 0.0, 11.62], [-4.33, 2.79, 11.62], [-2.17, 4.19, 12.87], [-4.33, 1.4, 14.12], [-2.18, 5.53, 15.34], [-2.13, 2.75, 15.28], [-17.27, 4.26, 16.51], [-2.16, 1.26, 17.76], [-4.45, 0.57, 20.51], [-4.35, 2.58, 18.64], [-2.47, 4.37, 19.53], [-17.32, 1.4, 6.82], [-15.15, 5.58, 7.97], [-15.15, 2.8, 7.96], [-12.98, 4.19, 9.08], [-15.17, 1.4, 10.46], [-17.34, 0.0, 11.62], [-17.34, 2.79, 11.62], [-15.17, 4.19, 12.87], [-17.34, 1.4, 14.12], [-15.12, 0.06, 15.44], [-15.12, 2.84, 15.36], [-13.01, 4.37, 16.8], [-15.06, 1.54, 17.93], [-17.23, 0.16, 19.17], [-0.17, 2.86, 18.8], [-16.11, 3.94, 20.86], [-16.37, 3.57, 33.52], [-16.08, 0.46, 32.93], [-14.65, 2.19, 32.5], [-12.84, 3.59, 32.14], [-12.85, 0.71, 32.1], [-11.06, 2.15, 31.36], [-15.38, 4.09, 31.21], [-14.88, 1.27, 30.32], [-13.45, 4.95, 30.1], [-11.68, 3.5, 29.52], [-11.64, 0.77, 29.52], [-15.62, 4.92, 28.91], [-14.15, 3.01, 28.7], [-13.67, 0.22, 27.8], [-12.22, 2.1, 27.58], [-16.22, 3.58, 27.0], [-16.17, 0.71, 26.98], [-14.38, 2.15, 26.41], [-12.93, 4.05, 26.2], [-12.46, 1.25, 25.24], [-11.03, 4.93, 25.0], [-14.97, 3.5, 24.5], [-14.95, 0.74, 24.5], [-13.15, 4.88, 23.82], [-11.72, 2.97, 23.65], [-11.21, 0.18, 22.58], [-15.54, 2.1, 22.64], [-13.72, 3.46, 21.98], [-13.87, 0.61, 21.92], [-12.05, 2.01, 21.4], [-10.59, 3.57, 33.52], [-10.3, 0.46, 32.93], [-8.87, 2.19, 32.5], [-7.06, 3.59, 32.14], [-7.07, 0.71, 32.1], [-5.28, 2.15, 31.36], [-9.6, 4.09, 31.21], [-9.11, 1.27, 30.32], [-7.67, 4.95, 30.1], [-5.9, 3.5, 29.52], [-5.86, 0.77, 29.52], [-9.84, 4.92, 28.91], [-8.37, 3.01, 28.7], [-7.89, 0.22, 27.8], [-6.44, 2.1, 27.58], [-10.44, 3.58, 27.0], [-10.39, 0.71, 26.98], [-8.61, 2.16, 26.41], [-7.15, 4.07, 26.2], [-6.69, 1.32, 25.26], [-5.23, 4.96, 25.01], [-9.23, 3.5, 24.53], [-9.22, 0.78, 24.47], [-7.42, 4.94, 23.91], [-5.92, 3.07, 23.62], [-5.64, 0.37, 22.81], [-9.83, 2.12, 22.59], [-8.08, 3.55, 22.12], [-8.16, 0.69, 21.82], [-6.35, 2.2, 21.43], [-4.81, 3.57, 33.52], [-4.52, 0.46, 32.93], [-3.09, 2.19, 32.5], [-1.28, 3.59, 32.14], [-1.29, 0.71, 32.1], [-16.84, 2.15, 31.36], [-3.82, 4.09, 31.21], [-3.33, 1.27, 30.32], [-1.89, 4.95, 30.1], [-0.12, 3.5, 29.52], [-0.08, 0.77, 29.52], [-4.06, 4.92, 28.91], [-2.6, 3.01, 28.7], [-2.11, 0.22, 27.8], [-0.66, 2.1, 27.58], [-4.66, 3.58, 27.0], [-4.61, 0.71, 26.98], [-2.82, 2.16, 26.39], [-1.37, 4.05, 26.2], [-0.9, 1.26, 25.24], [-16.79, 4.93, 25.01], [-3.44, 3.51, 24.48], [-3.39, 0.76, 24.49], [-1.61, 4.89, 23.84], [-0.15, 2.98, 23.63], [-16.97, 0.21, 22.68], [-4.03, 2.08, 22.62], [-2.21, 3.4, 22.06], [-2.22, 0.68, 21.98], [-0.4, 1.98, 21.36]], "largest_force_eV_per_A": 0.021}, "notes_on_the_results": {"warnings": ["The interface has rearranged, moving an atom of Au in AuSn by 1.5 Å. The work includes that, and another search could end elsewhere."]}, "run_times": ["structure search with the learned potential PET-MAD and D3 (154 atoms): 315 s on 16 vCPUs (AMD EPYC).", "r²SCAN+rVV10 relaxation of a slab in our DFT code, 7 runs (64 to 154 atoms): 94 to 1,007 s each on 16 vCPUs (AMD EPYC, Intel Xeon).", "r²SCAN+rVV10 single point of a slab in our DFT code, 3 runs (154 atoms): 201 to 299 s each on 60 vCPUs (AMD EPYC).", "r²SCAN+rVV10 single point of a slab in our DFT code, 4 runs (64 to 90 atoms): 86 to 192 s each on 16 vCPUs (AMD EPYC, Intel Xeon)."]}